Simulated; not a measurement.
{"material": "amorphous Sc₀.₉Al₀.₁O₁.₅ on GaAs", "family": "amorphous insulators on silicon, germanium and other cubic channels", "design": {"channel": "GaAs", "host": "Sc", "guest": "Al", "share": 0.1, "nitrogen": 0}, "what": "one periodic stack of amorphous Sc₀.₉Al₀.₁O₁.₅ and GaAs(001), with two interfaces", "formula": "Al5Ga48Sc49As40O93", "method": "A stack is periodic, with two abrupt interfaces on GaAs(001), and has no native oxide, interlayer, hydrogen or fixed charge. Both of the channel's faces end in Ga. The insulator has just enough extra anions to take the electrons of the faces' cut bonds. The insulator was melted and quenched between the faces by the learned potential PET-MAD, with every mass set to 25 u, under restraints that keep the channel whole, its back bonds free of anions, the anions apart and the film unpolarised. Then r²SCAN relaxed it for up to about eight steps at one k-point, with the channel's inner planes held, and lined up the two sides by the potentials at their atoms. The insulator's edges are medians over 6 cells of the glass alone, which PET-MAD quenched and r²SCAN relaxed. They are from PBE0 with 1/ε∞ of exact exchange, in one snapshot of PET-MAD's zero-point and 300 K vibrations. The channel's edges are HSE06's at r²SCAN's lattice, with the valence edge raised as spin–orbit coupling raises r²SCAN's. The code is our DFT code, but for the channel's lattice and spin–orbit shift and the glass's ε∞, which are VASP's.", "check_against_measurements": {"summary": "This method failed its check, against internal photoemission from one group on 12 channels and photoemission from seven groups on silicon. Between channels, a change in the insulator's conduction edge over the channel's valence edge was 0.68 eV off (root mean square), where 0.5 was allowed and predicting no change gives 0.70. A change of insulator was 0.69 eV off for electrons, against 0.64, and 0.87 for holes, against 0.92. Without silica, both were about twice as far off as predicting no change. Against internal photoemission, the conduction edges of insulators other than silica lay 0.5 eV too low on silicon, on average, and 0.5 eV too high on germanium. Barriers for holes were 0.7 eV too high on average, and Al₂O₃'s and HfO₂'s on silicon 0.9 to 2.3 eV too high. Nine of the alloy channels weren't compared, SiGe among them. The channel's gap, which the barrier for electrons subtracts, is unchecked, as are the density, the permittivity and the bonds.", "properties": {}}, "caveats": ["The potential feels no long-range field, and it sets where the ions near the interface end up, and so the interface's dipole. Melting eight pairs again in r²SCAN moved their mean barriers by up to 0.7 eV, and the standard errors leave that out.", "A stack has a gap if r²SCAN gives it over 0.3 eV at its one k-point. The others are averaged in, and the mean is unsound if they are the majority.", "By our own rule, a cell is partly crystallised if its cations' strongest Bragg peak is over half a perfect crystal's. Glassy ones have 0.15 to 0.4 of it, and some lie between.", "The hybrid's gaps of these glasses can miss those of real films by about 2 eV either way. Silica's is 9.9 eV against a measured 8.9 (Afanas'ev and Stesmans, 2000)."], "this_stack": {"electron_barrier_ev": 2.921, "hole_barrier_ev": 1.807, "r2scan_gap_at_one_k_point_ev": 0.013}, "mean_of_all_stacks": {"electron_barrier_ev": 2.293, "hole_barrier_ev": 2.436, "percent_with_a_gap": 90.0}, "partly_crystallised": false, "strongest_bragg_peak_of_the_cations": 0.23, "mean_atom_of_the_channel_faces": {"bonds_to_insulator_anions": 1.812, "bonds_to_insulator_cations": 0.0, "bonds_along_the_face": 0.125, "share_with_under_four_bonds": 0.062}, "largest_force_left_ev_angstrom": 0.04, "quench_ps": 14.1, "structure_from_learned_potential": {"lattice_angstrom": [[11.336, 0.0, 0.0], [0.0, 11.336, 0.0], [0.0, 0.0, 32.118]], "sites_fractional": [["Ga", 0.0346, 0.0231, 0.4436], ["Ga", 0.2183, 0.2552, 0.4451], ["Ga", 0.9467, 0.4646, 0.4405], ["Ga", 0.2544, 0.7567, 0.4474], ["Ga", 0.5428, 0.0326, 0.4484], ["Ga", 0.7439, 0.2439, 0.4365], ["Ga", 0.5251, 0.5274, 0.4535], ["Ga", 0.7236, 0.7273, 0.4453], ["As", 0.1099, 0.3787, 0.3972], ["As", 0.3765, 0.1334, 0.4064], ["As", 0.1346, 0.8782, 0.3986], ["As", 0.3784, 0.6243, 0.4048], ["As", 0.6195, 0.3849, 0.4001], ["As", 0.8808, 0.1185, 0.3981], ["As", 0.6305, 0.8824, 0.4011], ["As", 0.8634, 0.624, 0.3991], ["Ga", 0.9968, 0.2472, 0.3524], ["Ga", 0.2577, 0.0043, 0.3552], ["Ga", 0.002, 0.7539, 0.3549], ["Ga", 0.2506, 0.5035, 0.3557], ["Ga", 0.4964, 0.2534, 0.3561], ["Ga", 0.7536, 0.9987, 0.3533], ["Ga", 0.4992, 0.7516, 0.3564], ["Ga", 0.7456, 0.4981, 0.3527], ["As", 0.125, 0.125, 0.3088], ["As", 0.375, 0.375, 0.3088], ["As", 0.125, 0.625, 0.3088], ["As", 0.375, 0.875, 0.3088], ["As", 0.625, 0.125, 0.3088], ["As", 0.875, 0.375, 0.3088], ["As", 0.625, 0.625, 0.3088], ["As", 0.875, 0.875, 0.3088], ["Ga", 0.0, 0.0, 0.2647], ["Ga", 0.25, 0.25, 0.2647], ["Ga", 0.0, 0.5, 0.2647], ["Ga", 0.25, 0.75, 0.2647], ["Ga", 0.5, 0.0, 0.2647], ["Ga", 0.75, 0.25, 0.2647], ["Ga", 0.5, 0.5, 0.2647], ["Ga", 0.75, 0.75, 0.2647], ["As", 0.125, 0.375, 0.2206], ["As", 0.375, 0.125, 0.2206], ["As", 0.125, 0.875, 0.2206], ["As", 0.375, 0.625, 0.2206], ["As", 0.625, 0.375, 0.2206], ["As", 0.875, 0.125, 0.2206], ["As", 0.625, 0.875, 0.2206], ["As", 0.875, 0.625, 0.2206], ["Ga", 0.0, 0.25, 0.1765], ["Ga", 0.25, 0.0, 0.1765], ["Ga", 0.0, 0.75, 0.1765], ["Ga", 0.25, 0.5, 0.1765], ["Ga", 0.5, 0.25, 0.1765], ["Ga", 0.75, 0.0, 0.1765], ["Ga", 0.5, 0.75, 0.1765], ["Ga", 0.75, 0.5, 0.1765], ["As", 0.125, 0.125, 0.1324], ["As", 0.375, 0.375, 0.1324], ["As", 0.125, 0.625, 0.1324], ["As", 0.375, 0.875, 0.1324], ["As", 0.625, 0.125, 0.1324], ["As", 0.875, 0.375, 0.1324], ["As", 0.625, 0.625, 0.1324], ["As", 0.875, 0.875, 0.1324], ["Ga", 0.9982, 0.001, 0.088], ["Ga", 0.2594, 0.2445, 0.0853], ["Ga", 0.0026, 0.5004, 0.0834], ["Ga", 0.2474, 0.7541, 0.0876], ["Ga", 0.496, 0.999, 0.0863], ["Ga", 0.7535, 0.2542, 0.0876], ["Ga", 0.5023, 0.4945, 0.088], ["Ga", 0.7566, 0.7445, 0.0876], ["As", 0.1463, 0.3787, 0.0425], ["As", 0.3817, 0.119, 0.0363], ["As", 0.1187, 0.8784, 0.0441], ["As", 0.3846, 0.631, 0.0465], ["As", 0.6255, 0.371, 0.0428], ["As", 0.885, 0.1331, 0.0418], ["As", 0.6372, 0.8786, 0.0456], ["As", 0.8686, 0.6216, 0.0397], ["Ga", 0.0406, 0.2384, 0.9997], ["Ga", 0.2299, 0.005, 0.9957], ["Ga", 0.0093, 0.7413, 0.9976], ["Ga", 0.2419, 0.5443, 0.9996], ["Ga", 0.5482, 0.2194, 0.9928], ["Ga", 0.7016, 0.0608, 0.0108], ["Ga", 0.5362, 0.7289, 0.005], ["Ga", 0.7339, 0.5002, 0.9941], ["O", 0.6273, 0.0648, 0.8167], ["O", 0.7724, 0.4057, 0.8659], ["O", 0.6323, 0.6196, 0.9771], ["O", 0.1853, 0.7531, 0.8889], ["O", 0.3791, 0.6992, 0.7902], ["Sc", 0.9264, 0.7041, 0.889], ["O", 0.9111, 0.3054, 0.6236], ["O", 0.2707, 0.5547, 0.847], ["O", 0.4728, 0.2239, 0.6637], ["O", 0.5424, 0.9598, 0.6721], ["O", 0.442, 0.6795, 0.634], ["Sc", 0.359, 0.9761, 0.5307], ["O", 0.5408, 0.0687, 0.58], ["Sc", 0.1888, 0.7516, 0.731], ["O", 0.4033, 0.4494, 0.6729], ["O", 0.0512, 0.1294, 0.5911], ["Sc", 0.8522, 0.3889, 0.7329], ["O", 0.2838, 0.8641, 0.4899], ["O", 0.2418, 0.3606, 0.4887], ["Sc", 0.2851, 0.0849, 0.7761], ["O", 0.0959, 0.1097, 0.7853], ["O", 0.7827, 0.8536, 0.667], ["O", 0.8159, 0.204, 0.5484], ["Sc", 0.827, 0.8975, 0.6087], ["Sc", 0.5749, 0.4158, 0.7752], ["O", 0.024, 0.4466, 0.7493], ["Sc", 0.4892, 0.9285, 0.6153], ["O", 0.1665, 0.6686, 0.4852], ["O", 0.9802, 0.7985, 0.9451], ["O", 0.3275, 0.0117, 0.6114], ["O", 0.7618, 0.9586, 0.5402], ["O", 0.2273, 0.3421, 0.8907], ["Sc", 0.3317, 0.3364, 0.8362], ["Sc", 0.2597, 0.7651, 0.8301], ["O", 0.8947, 0.9886, 0.7925], ["Al", 0.6512, 0.8733, 0.6968], ["Sc", 0.8973, 0.353, 0.525], ["Sc", 0.1821, 0.5166, 0.8977], ["O", 0.118, 0.1437, 0.4725], ["O", 0.949, 0.019, 0.7008], ["O", 0.2858, 0.9095, 0.7953], ["Sc", 0.1507, 0.1715, 0.5364], ["Sc", 0.362, 0.6733, 0.5802], ["O", 0.5621, 0.6321, 0.5634], ["O", 0.1989, 0.7797, 0.5881], ["O", 0.1359, 0.1238, 0.9731], ["O", 0.8715, 0.5111, 0.6885], ["O", 0.5172, 0.44, 0.5019], ["Sc", 0.3772, 0.368, 0.5301], ["Al", 0.9983, 0.0296, 0.7519], ["O", 0.2561, 0.2011, 0.7277], ["Sc", 0.8509, 0.4818, 0.6287], ["O", 0.9689, 0.5093, 0.4956], ["Sc", 0.4116, 0.1869, 0.6007], ["Sc", 0.4215, 0.6159, 0.6943], ["Sc", 0.9676, 0.7876, 0.7955], ["O", 0.9748, 0.2194, 0.8737], ["O", 0.7953, 0.4718, 0.5542], ["O", 0.2448, 0.8983, 0.9527], ["Sc", 0.1018, 0.894, 0.9102], ["O", 0.5289, 0.9678, 0.5015], ["O", 0.4104, 0.4585, 0.795], ["O", 0.8527, 0.3392, 0.464], ["O", 0.0413, 0.5129, 0.6286], ["O", 0.8473, 0.7562, 0.7475], ["Sc", 0.0651, 0.5221, 0.6944], ["O", 0.5421, 0.3112, 0.8419], ["Sc", 0.127, 0.8073, 0.5264], ["Sc", 0.5953, 0.7934, 0.5344], ["O", 0.5718, 0.5108, 0.7216], ["Sc", 0.6175, 0.3677, 0.8967], ["Sc", 0.4313, 0.854, 0.7601], ["Sc", 0.2266, 0.5257, 0.7835], ["Sc", 0.7188, 0.9754, 0.7792], ["Al", 0.8714, 0.8812, 0.5147], ["O", 0.6512, 0.1473, 0.4713], ["O", 0.9297, 0.2229, 0.735], ["O", 0.9898, 0.9222, 0.485], ["Al", 0.8977, 0.172, 0.5949], ["O", 0.3518, 0.7845, 0.7114], ["O", 0.7552, 0.4697, 0.7754], ["O", 0.1003, 0.612, 0.0014], ["O", 0.4303, 0.7352, 0.8764], ["O", 0.0137, 0.31, 0.9501], ["O", 0.6154, 0.6179, 0.8035], ["Sc", 0.1025, 0.2834, 0.7474], ["O", 0.3306, 0.1747, 0.5388], ["O", 0.7536, 0.6791, 0.8917], ["O", 0.4335, 0.8308, 0.5598], ["O", 0.8483, 0.657, 0.6058], ["O", 0.6122, 0.7133, 0.6888], ["O", 0.0036, 0.8753, 0.6321], ["O", 0.7193, 0.2931, 0.6936], ["Sc", 0.0025, 0.0698, 0.8414], ["Sc", 0.6315, 0.6729, 0.6265], ["Sc", 0.0909, 0.3394, 0.618], ["O", 0.199, 0.3547, 0.7964], ["O", 0.0655, 0.3378, 0.5492], ["O", 0.9492, 0.8173, 0.5561], ["Sc", 0.6132, 0.4636, 0.5603], ["O", 0.3728, 0.1689, 0.8201], ["O", 0.2592, 0.2719, 0.6178], ["Sc", 0.1454, 0.5131, 0.5174], ["O", 0.9863, 0.8696, 0.8586], ["Sc", 0.5385, 0.1197, 0.7107], ["O", 0.9019, 0.6553, 0.8287], ["O", 0.1743, 0.9853, 0.5447], ["O", 0.1327, 0.0506, 0.883], ["Sc", 0.0429, 0.7002, 0.6143], ["O", 0.4368, 0.0302, 0.7484], ["O", 0.5502, 0.5275, 0.8867], ["O", 0.8192, 0.0717, 0.6254], ["O", 0.5508, 0.2464, 0.7594], ["O", 0.0033, 0.5366, 0.9], ["O", 0.1283, 0.3533, 0.6821], ["O", 0.0691, 0.7057, 0.6836], ["O", 0.6475, 0.8301, 0.5957], ["O", 0.77, 0.4159, 0.948], ["O", 0.2862, 0.5777, 0.9453], ["Sc", 0.3304, 0.7515, 0.9281], ["Sc", 0.6624, 0.0971, 0.5346], ["Sc", 0.5755, 0.3868, 0.6713], ["O", 0.7048, 0.0407, 0.7208], ["Sc", 0.3035, 0.3052, 0.6783], ["O", 0.7907, 0.7536, 0.4994], ["Sc", 0.593, 0.6757, 0.9151], ["O", 0.6187, 0.8405, 0.7531], ["O", 0.301, 0.5194, 0.5527], ["O", 0.4881, 0.7827, 0.9547], ["O", 0.2378, 0.5751, 0.7225], ["O", 0.0621, 0.88, 0.7462], ["Al", 0.529, 0.1809, 0.8104], ["Sc", 0.1194, 0.2112, 0.9105], ["Sc", 0.8871, 0.6323, 0.5417], ["Sc", 0.4583, 0.5995, 0.8343], ["Sc", 0.6932, 0.6525, 0.7447], ["Sc", 0.904, 0.3864, 0.9073], ["O", 0.1335, 0.6946, 0.7907], ["O", 0.6589, 0.4887, 0.6266], ["O", 0.0574, 0.6255, 0.5554], ["O", 0.595, 0.6653, 0.4733], ["Sc", 0.8255, 0.1424, 0.6877], ["O", 0.5393, 0.2761, 0.9419], ["Sc", 0.9435, 0.8387, 0.6953], ["Sc", 0.7592, 0.5572, 0.8354], ["Sc", 0.152, 0.9679, 0.6054], ["O", 0.5009, 0.3328, 0.5762]]}, "structure_after_r2scan": {"lattice_angstrom": [[11.336, 0.0, 0.0], [0.0, 11.336, 0.0], [0.0, 0.0, 32.118]], "sites_fractional": [["Ga", 0.033, 0.0232, 0.4429], ["Ga", 0.2168, 0.254, 0.4442], ["Ga", 0.9436, 0.4599, 0.4401], ["Ga", 0.2519, 0.7548, 0.4472], ["Ga", 0.5391, 0.0296, 0.4477], ["Ga", 0.7426, 0.24, 0.4361], ["Ga", 0.523, 0.5217, 0.4522], ["Ga", 0.7219, 0.7236, 0.4442], ["As", 0.1079, 0.3778, 0.3964], ["As", 0.3749, 0.1319, 0.4057], ["As", 0.1331, 0.8777, 0.3977], ["As", 0.3762, 0.6225, 0.4036], ["As", 0.6187, 0.3821, 0.399], ["As", 0.8801, 0.1173, 0.3968], ["As", 0.6288, 0.8805, 0.4005], ["As", 0.8633, 0.6219, 0.3986], ["Ga", 0.996, 0.2467, 0.3523], ["Ga", 0.2573, 0.0039, 0.3554], ["Ga", 0.001, 0.7521, 0.3555], ["Ga", 0.2492, 0.5024, 0.356], ["Ga", 0.4953, 0.2512, 0.3561], ["Ga", 0.7518, 0.9969, 0.3535], ["Ga", 0.4982, 0.75, 0.3567], ["Ga", 0.7454, 0.4972, 0.3528], ["As", 0.125, 0.125, 0.3088], ["As", 0.375, 0.375, 0.3088], ["As", 0.125, 0.625, 0.3088], ["As", 0.375, 0.875, 0.3088], ["As", 0.625, 0.125, 0.3088], ["As", 0.875, 0.375, 0.3088], ["As", 0.625, 0.625, 0.3088], ["As", 0.875, 0.875, 0.3088], ["Ga", 0.0, 0.0, 0.2647], ["Ga", 0.25, 0.25, 0.2647], ["Ga", 0.0, 0.5, 0.2647], ["Ga", 0.25, 0.75, 0.2647], ["Ga", 0.5, 0.0, 0.2647], ["Ga", 0.75, 0.25, 0.2647], ["Ga", 0.5, 0.5, 0.2647], ["Ga", 0.75, 0.75, 0.2647], ["As", 0.125, 0.375, 0.2206], ["As", 0.375, 0.125, 0.2206], ["As", 0.125, 0.875, 0.2206], ["As", 0.375, 0.625, 0.2206], ["As", 0.625, 0.375, 0.2206], ["As", 0.875, 0.125, 0.2206], ["As", 0.625, 0.875, 0.2206], ["As", 0.875, 0.625, 0.2206], ["Ga", 0.0, 0.25, 0.1765], ["Ga", 0.25, 0.0, 0.1765], ["Ga", 0.0, 0.75, 0.1765], ["Ga", 0.25, 0.5, 0.1765], ["Ga", 0.5, 0.25, 0.1765], ["Ga", 0.75, 0.0, 0.1765], ["Ga", 0.5, 0.75, 0.1765], ["Ga", 0.75, 0.5, 0.1765], ["As", 0.125, 0.125, 0.1324], ["As", 0.375, 0.375, 0.1324], ["As", 0.125, 0.625, 0.1324], ["As", 0.375, 0.875, 0.1324], ["As", 0.625, 0.125, 0.1324], ["As", 0.875, 0.375, 0.1324], ["As", 0.625, 0.625, 0.1324], ["As", 0.875, 0.875, 0.1324], ["Ga", 0.9986, 0.9985, 0.0875], ["Ga", 0.2581, 0.246, 0.0848], ["Ga", 0.0017, 0.4986, 0.084], ["Ga", 0.2471, 0.7541, 0.0874], ["Ga", 0.4962, 0.9988, 0.0865], ["Ga", 0.7523, 0.2534, 0.0877], ["Ga", 0.5009, 0.495, 0.0876], ["Ga", 0.7593, 0.7426, 0.0871], ["As", 0.1441, 0.3811, 0.0409], ["As", 0.3775, 0.1143, 0.0356], ["As", 0.1149, 0.8722, 0.0426], ["As", 0.3804, 0.6294, 0.0456], ["As", 0.6253, 0.3701, 0.0422], ["As", 0.8858, 0.1356, 0.0419], ["As", 0.6332, 0.874, 0.0454], ["As", 0.8682, 0.6157, 0.0381], ["Ga", 0.0395, 0.2393, 0.9978], ["Ga", 0.2237, 0.0008, 0.9936], ["Ga", 0.0056, 0.7342, 0.9939], ["Ga", 0.2408, 0.5434, 0.9961], ["Ga", 0.5391, 0.2192, 0.9935], ["Ga", 0.7021, 0.0569, 0.0127], ["Ga", 0.5325, 0.725, 0.0035], ["Ga", 0.729, 0.4945, 0.9906], ["O", 0.6127, 0.0561, 0.8156], ["O", 0.7658, 0.3942, 0.8627], ["O", 0.625, 0.6129, 0.9758], ["O", 0.1808, 0.7408, 0.8891], ["O", 0.368, 0.6971, 0.7909], ["Sc", 0.9157, 0.6966, 0.887], ["O", 0.9046, 0.3086, 0.615], ["O", 0.2524, 0.5481, 0.8441], ["O", 0.4642, 0.2155, 0.6619], ["O", 0.5345, 0.9513, 0.6717], ["O", 0.4343, 0.6695, 0.6335], ["Sc", 0.3539, 0.9735, 0.5313], ["O", 0.5365, 0.0634, 0.5784], ["Sc", 0.1809, 0.7425, 0.7309], ["O", 0.3913, 0.4395, 0.6696], ["O", 0.044, 0.1246, 0.5897], ["Sc", 0.8434, 0.3864, 0.7319], ["O", 0.2797, 0.8619, 0.489], ["O", 0.2454, 0.3654, 0.4846], ["Sc", 0.2727, 0.0754, 0.7748], ["O", 0.0826, 0.1002, 0.7831], ["O", 0.7747, 0.8529, 0.6661], ["O", 0.813, 0.1944, 0.545], ["Sc", 0.8208, 0.8933, 0.6087], ["Sc", 0.5607, 0.4089, 0.7745], ["O", 0.0243, 0.442, 0.7487], ["Sc", 0.4841, 0.9251, 0.6146], ["O", 0.161, 0.6651, 0.4826], ["O", 0.9677, 0.7972, 0.9427], ["O", 0.3221, 0.0072, 0.6071], ["O", 0.7495, 0.9472, 0.5386], ["O", 0.2156, 0.3396, 0.8892], ["Sc", 0.3189, 0.3281, 0.8349], ["Sc", 0.2396, 0.7536, 0.8282], ["O", 0.8837, 0.9764, 0.7923], ["Al", 0.6437, 0.8656, 0.6969], ["Sc", 0.8949, 0.3489, 0.5254], ["Sc", 0.1744, 0.5173, 0.8981], ["O", 0.1171, 0.143, 0.4709], ["O", 0.9378, 0.0116, 0.7016], ["O", 0.265, 0.8982, 0.7914], ["Sc", 0.1468, 0.1648, 0.5362], ["Sc", 0.3596, 0.6689, 0.5789], ["O", 0.5556, 0.6297, 0.5615], ["O", 0.1944, 0.7777, 0.5865], ["O", 0.1334, 0.1234, 0.972], ["O", 0.8711, 0.5027, 0.6863], ["O", 0.5159, 0.4346, 0.5001], ["Sc", 0.3741, 0.3649, 0.5287], ["Al", 0.9889, 0.0115, 0.7522], ["O", 0.2446, 0.1887, 0.7249], ["Sc", 0.8455, 0.4797, 0.6266], ["O", 0.9661, 0.505, 0.4944], ["Sc", 0.4079, 0.1832, 0.5991], ["Sc", 0.4066, 0.6005, 0.6949], ["Sc", 0.9534, 0.7751, 0.7941], ["O", 0.9673, 0.2136, 0.8717], ["O", 0.7899, 0.4705, 0.5518], ["O", 0.2374, 0.8948, 0.9508], ["Sc", 0.0947, 0.8842, 0.909], ["O", 0.5225, 0.9662, 0.5002], ["O", 0.3957, 0.4493, 0.7939], ["O", 0.8508, 0.3351, 0.463], ["O", 0.0394, 0.5083, 0.6262], ["O", 0.8361, 0.7479, 0.7444], ["Sc", 0.0602, 0.5143, 0.6922], ["O", 0.533, 0.3039, 0.8401], ["Sc", 0.1217, 0.8017, 0.5257], ["Sc", 0.5927, 0.7939, 0.5354], ["O", 0.5565, 0.5018, 0.7193], ["Sc", 0.6146, 0.3588, 0.8943], ["Sc", 0.4201, 0.8454, 0.7597], ["Sc", 0.195, 0.5087, 0.7823], ["Sc", 0.7066, 0.9671, 0.7792], ["Al", 0.8651, 0.8777, 0.5131], ["O", 0.6484, 0.1429, 0.4692], ["O", 0.9181, 0.2237, 0.7317], ["O", 0.9782, 0.9229, 0.4819], ["Al", 0.8909, 0.1667, 0.5929], ["O", 0.3436, 0.7729, 0.7106], ["O", 0.7411, 0.4686, 0.7726], ["O", 0.1051, 0.6153, 0.9832], ["O", 0.4272, 0.7214, 0.8774], ["O", 0.0061, 0.3062, 0.9481], ["O", 0.5974, 0.609, 0.8008], ["Sc", 0.0916, 0.2704, 0.745], ["O", 0.3261, 0.1706, 0.5361], ["O", 0.7422, 0.6772, 0.8907], ["O", 0.4301, 0.8278, 0.5591], ["O", 0.851, 0.6536, 0.6036], ["O", 0.6098, 0.7064, 0.688], ["O", 0.9966, 0.8701, 0.6306], ["O", 0.7123, 0.2905, 0.6911], ["Sc", 0.9934, 0.0629, 0.8405], ["Sc", 0.6169, 0.6666, 0.6268], ["Sc", 0.0858, 0.3359, 0.6153], ["O", 0.1857, 0.336, 0.795], ["O", 0.0674, 0.3348, 0.5457], ["O", 0.9472, 0.815, 0.5532], ["Sc", 0.6091, 0.4612, 0.5596], ["O", 0.3619, 0.1603, 0.8186], ["O", 0.253, 0.2655, 0.6143], ["Sc", 0.1433, 0.5094, 0.5157], ["O", 0.9857, 0.8546, 0.8559], ["Sc", 0.5256, 0.1105, 0.7104], ["O", 0.8792, 0.6496, 0.8268], ["O", 0.1668, 0.981, 0.543], ["O", 0.1206, 0.0432, 0.8821], ["Sc", 0.0397, 0.6941, 0.6134], ["O", 0.4238, 0.021, 0.7475], ["O", 0.559, 0.5207, 0.8806], ["O", 0.8134, 0.0693, 0.6243], ["O", 0.5393, 0.2384, 0.7579], ["O", 0.9943, 0.531, 0.8959], ["O", 0.1191, 0.3437, 0.6792], ["O", 0.0636, 0.6981, 0.6817], ["O", 0.6405, 0.8247, 0.5961], ["O", 0.7618, 0.4121, 0.9441], ["O", 0.3005, 0.5663, 0.9427], ["Sc", 0.3264, 0.7458, 0.928], ["Sc", 0.6573, 0.0923, 0.5336], ["Sc", 0.5671, 0.3798, 0.67], ["O", 0.693, 0.0346, 0.721], ["Sc", 0.2937, 0.294, 0.6762], ["O", 0.7885, 0.7474, 0.4974], ["Sc", 0.5824, 0.6694, 0.9137], ["O", 0.6076, 0.8334, 0.7525], ["O", 0.2992, 0.518, 0.5501], ["O", 0.4841, 0.7823, 0.9541], ["O", 0.2294, 0.5646, 0.7222], ["O", 0.0505, 0.867, 0.7447], ["Al", 0.5171, 0.1737, 0.8093], ["Sc", 0.1121, 0.2058, 0.9091], ["Sc", 0.8852, 0.6293, 0.54], ["Sc", 0.4435, 0.5909, 0.833], ["Sc", 0.6827, 0.6439, 0.7445], ["Sc", 0.8989, 0.3796, 0.9034], ["O", 0.1166, 0.6819, 0.7888], ["O", 0.6528, 0.4851, 0.625], ["O", 0.056, 0.6235, 0.5533], ["O", 0.5915, 0.6604, 0.4692], ["Sc", 0.8143, 0.1346, 0.6885], ["O", 0.5377, 0.2644, 0.9413], ["Sc", 0.9346, 0.8295, 0.6942], ["Sc", 0.7355, 0.5521, 0.837], ["Sc", 0.1456, 0.9616, 0.6041], ["O", 0.4984, 0.3266, 0.5739]]}, "definitions": "The barrier for holes is the channel's valence edge less the insulator's, and that for electrons is the insulator's conduction edge less the channel's. By our own rule, the glass's valence edge passes over one filled level for every 20 anions, which in oxides usually puts it 0.2 to 0.7 eV under the highest, and with nitrogen can put it further. Its conduction edge passes over up to as many empty levels that are spread over fewer than ten atoms.", "run_times": ["r²SCAN and HSE06 on the channel's crystal in our DFT code (8 atoms): 46 s on 16 vCPUs (Intel Xeon).", "melt, quench and vibrations of the glass with PET-MAD, 6 runs (105 atoms): 1,690 to 1,758 s each on 4 vCPUs (AMD EPYC).", "r²SCAN relaxation of the glass in our DFT code, 6 runs (105 atoms): 90 to 302 s each on 16 vCPUs (AMD EPYC, Intel Xeon).", "levels of the glass in our DFT code, once with HSE06 and twice with dielectric-dependent PBE0, 6 runs (105 atoms): 228 to 776 s each on 16 vCPUs (AMD EPYC, Intel Xeon).", "melt and quench of the insulator on the channel with PET-MAD, 10 runs (235 atoms): 627 to 3,655 s each on 16 vCPUs (AMD EPYC, Intel Xeon).", "r²SCAN relaxation of the stack in our DFT code, 10 runs (235 atoms): 264 to 605 s each on 16 vCPUs (Intel Xeon)."]}